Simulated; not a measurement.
{"material": "PtSSe (S–Pt–Se from the bottom) on PtS₂, antiparallel", "series": ["One layer on PtS₂, antiparallel, on a common lattice: the upper layer changes", "PtSSe (S–Pt–Se from the bottom) on one layer, antiparallel, on a common lattice: the lower layer changes"], "method": "Plane-wave PAW DFT in VASP, with static nuclei and a dipole correction, for a free-standing stack. It's relaxed in r²SCAN+rVV10 at 400 eV and 12×12 k-points, and again in each of rev-vdW-DF2, optB86b-vdW and LDA, on that method's own lattice. The layers are strained to one lattice, at which their tensions cancel, so there is no moiré. HSE06-D3(BJ) gives single points on the r²SCAN+rVV10 structures, at 350 eV and 9×9 k-points. Levels are generalised Kohn–Sham ones, on the mesh and the lines of symmetry, or for HSE06 on its mesh and at the main method's edges and valleys. Spin–orbit coupling is left out unless it's named, and starts with spin were tried in r²SCAN+rVV10. Each layer's type of structure is assumed, and it may never have been made in that form. The whole upper layer is shifted along the cell's long diagonal, and at each shift only its mean place in the plane is held. Each stacking keeps its symmetry, which in the hollows is threefold. Barriers and stresses are read from a Fourier series through those energies and slopes. Real bilayers switch by moving their walls, so the barrier gives no coercive field. The FFT grids are set by hand, so that compared runs share them, and VASP warns wherever one is under its accurate size.", "definitions": "In the eclipsed stacking the facing anions lie over each other, and the hollow ones are a third and two thirds of the cell's long diagonal from it. A stacking's letters are its planes' sites from the bottom, with capitals for the anions and a space between layers. Two layers are parallel if the sites run the same way from the first plane of each to its second. The binding energy is against the layers alone on the same lattice, per area of one interface, and a spacing is between the facing planes of atoms. The potential's step is the electrostatic potential in the vacuum above less that below, and so is positive where the dipole points up. An electron's vacuum level is that much higher below than above. The polarisation is the dipole per area, which is ε₀ times the step. The moved electrons are those that cross the middle of a gap as the layers are put together.", "known_errors": ["Against measurements, r²SCAN+rVV10's mean absolute error, as a share of their mean, is 16% for the steps of BN's and four dichalcogenides' parallel stacks of 2 to 6 layers (chiefly Wang et al., arXiv:2108.07659, and Cao et al., arXiv:2407.20303; 14 values, mostly too low; 18% in changes between like cases, with 13 of 16 the right way; mark met); 2.8% for a BN bilayer's steps up to 1.7 GPa (arXiv:2609.30491; 5 values, mostly too high; 13% in changes between like cases, with 10 of 10 the right way; mark met); 6% for the splittings at K between the layers of WSe₂ (2 values; 36% in changes between like cases, with 1 of 1 the right way; mark met); 7% for bilayers' shear modes (10 values, mostly too low; 29% in changes between like cases, with 4 of 4 the right way; mark met); 6% for their breathing modes (7 values, mostly too low; 48% in changes between like cases, with 5 of 5 the right way; mark met); 51% for a shear wall's width in WS₂ (Weston et al., arXiv:1911.12664, who don't define it; 1 value, too high; mark missed); 0.3% for hexagonal layers' lattice constants, against their bulk crystals' (11 values, mostly too high; 2.2% in changes between like cases, with 53 of 53 the right way; mark met); 1.6% for the distances between layers' middles, against their bulk crystals' (13 values, mostly too high; 3.4% in changes between like cases, with 67 of 67 the right way; mark met). The marks are our own, and were set beforehand.", "Barriers and binding energies weren't checked against measurements. In an early sample of these bilayers, the bridge's energy differs from the RPA's by 6% (40 cases, and 30% at worst) in r²SCAN+rVV10, and by 77% (40 cases, mostly above, and 124% at worst) in HSE06-D3(BJ). Neither the RPA nor HSE06-D3(BJ) has its own spacings, on which that energy depends steeply.", "The LDA has no long-range dispersion. Its binding energies in an early sample of bilayers differ from r²SCAN+rVV10's by 34% (144 cases, mostly below, and 50% at worst).", "In an early sample, Quantum ESPRESSO differs from VASP by 7% (47 cases, mostly below, and at worst −9.9 against +1.9 mV) in the step, and 11% (56 cases, mostly below, and 18% at worst) in the bridge's energy. Each such percentage is the sum of the differences' sizes over the sum of the values'. A later case can differ by more than the sample's worst.", "A Janus layer's own step differs between the codes through Quantum ESPRESSO's potentials, which were made for PBE. In one MoSSe layer its step is 11% under VASP's with PseudoDojo's and 5% over with SG15's, while harder potentials move VASP's by under 2%.", "Band edges and gaps weren't checked against measurements. These methods' gaps, HSE06's included, are usually under a free layer's quasiparticle gap."], "layers_from_the_bottom": [{"layer": "PtS₂", "structure": "octahedral (T)", "r²SCAN+rVV10": {"own_lattice_constant_A": 3.527, "strain_percent": 1.06, "size_of_its_own_step_V": 0.0}}, {"layer": "PtSSe (S–Pt–Se from the bottom)", "structure": "octahedral (T)", "r²SCAN+rVV10": {"own_lattice_constant_A": 3.607, "strain_percent": -1.16, "size_of_its_own_step_V": 0.736}}], "symmetry": "The two hollow stackings aren't related by symmetry, so they can differ in energy, and their dipoles needn't be opposite.", "lattice_constant_A": {"r²SCAN+rVV10": 3.565, "rev-vdW-DF2": 3.585, "optB86b-vdW": 3.582, "LDA": 3.555}, "binding_energy_in_the_lower_hollow_meV_per_A2": {"r²SCAN+rVV10": 20.21, "LDA": 15.78}, "stackings": {"first hollow": {"sites": "AbC AcB", "spacing_A": {"r²SCAN+rVV10": 2.868, "rev-vdW-DF2": 2.738, "optB86b-vdW": 2.749, "LDA": 2.576}, "potential's_step_mV": {"r²SCAN+rVV10": 806.5, "rev-vdW-DF2": 794.2, "optB86b-vdW": 797.3, "LDA": 791.5, "HSE06-D3(BJ)": 846.4}, "upward_force_left_on_the_upper_layer_eV_per_A_per_cell": {"HSE06-D3(BJ)": -0.128}, "electrons_moved_up_1e12_per_cm2": {"r²SCAN+rVV10": [-2.78]}, "shear_mode_of_rigid_layers_per_cm": {"r²SCAN+rVV10": 19.0, "rev-vdW-DF2": 20.2, "optB86b-vdW": 20.0, "LDA": 22.4}, "breathing_mode_of_rigid_layers_per_cm": {"r²SCAN+rVV10": 28.7, "rev-vdW-DF2": 30.4, "optB86b-vdW": 30.0, "LDA": 34.1}, "gap_eV": {"r²SCAN+rVV10": 1.088, "rev-vdW-DF2": 0.805, "rev-vdW-DF2 with spin–orbit coupling": 0.749, "optB86b-vdW": 0.832, "LDA": 0.677, "HSE06": 1.635}, "valence_and_conduction_edges_against_the_vacuum_above_eV": {"r²SCAN+rVV10": [-5.301, -4.213], "rev-vdW-DF2": [-5.177, -4.372], "rev-vdW-DF2 with spin–orbit coupling": [-5.136, -4.386], "optB86b-vdW": [-5.139, -4.307], "LDA": [-5.044, -4.367], "HSE06": [-5.555, -3.92]}, "their_places": {"r²SCAN+rVV10": ["0.25 of the way from Γ to K, with 47% and 53% on the layers from the bottom", "0.75 of the way from Γ to K, with 12% and 88% on the layers from the bottom"], "rev-vdW-DF2 with spin–orbit coupling": ["0.25 of the way from Γ to K, with 45% and 55% on the layers from the bottom", "0.77 of the way from Γ to K, with 12% and 88% on the layers from the bottom"], "HSE06": ["0.23 of the way from Γ to K, with 45% and 55% on the layers from the bottom", "0.75 of the way from Γ to K, with 11% and 89% on the layers from the bottom"]}}, "second hollow": {"sites": "AbC BaC", "energy_over_the_first_hollow_meV_per_cell": {"r²SCAN+rVV10": 1.55, "optB86b-vdW": 2.28, "LDA": 3.29, "HSE06-D3(BJ)": 2.7}, "spacing_A": {"r²SCAN+rVV10": 2.876, "rev-vdW-DF2": 2.75, "optB86b-vdW": 2.761, "LDA": 2.591}, "potential's_step_mV": {"r²SCAN+rVV10": 612.0, "rev-vdW-DF2": 587.1, "optB86b-vdW": 594.2, "LDA": 518.8, "HSE06-D3(BJ)": 656.4}, "upward_force_left_on_the_upper_layer_eV_per_A_per_cell": {"HSE06-D3(BJ)": -0.127}, "electrons_moved_up_1e12_per_cm2": {"r²SCAN+rVV10": [4.06]}, "shear_mode_of_rigid_layers_per_cm": {"r²SCAN+rVV10": 18.7, "rev-vdW-DF2": 19.8, "optB86b-vdW": 19.6, "LDA": 21.8}, "breathing_mode_of_rigid_layers_per_cm": {"r²SCAN+rVV10": 28.7, "rev-vdW-DF2": 30.3, "optB86b-vdW": 29.9, "LDA": 33.9}, "gap_eV": {"r²SCAN+rVV10": 1.122, "rev-vdW-DF2": 0.807, "rev-vdW-DF2 with spin–orbit coupling": 0.763, "optB86b-vdW": 0.835, "LDA": 0.692, "HSE06": 1.658}, "valence_and_conduction_edges_against_the_vacuum_above_eV": {"r²SCAN+rVV10": [-5.389, -4.267], "rev-vdW-DF2": [-5.272, -4.465], "rev-vdW-DF2 with spin–orbit coupling": [-5.223, -4.46], "optB86b-vdW": [-5.232, -4.397], "LDA": [-5.17, -4.477], "HSE06": [-5.642, -3.984]}, "their_places": {"r²SCAN+rVV10": ["0.25 of the way from Γ to K, with 39% and 61% on the layers from the bottom", "0.50 of the way from Γ to M, with 49% and 51% on the layers from the bottom"], "rev-vdW-DF2 with spin–orbit coupling": ["0.25 of the way from Γ to K, with 36% and 64% on the layers from the bottom", "0.50 of the way from Γ to M, with 43% and 57% on the layers from the bottom"], "HSE06": ["0.23 of the way from Γ to K, with 39% and 61% on the layers from the bottom", "0.50 of the way from Γ to M, with 45% and 55% on the layers from the bottom"]}}, "bridge": {"sites": "midway between the hollows", "energy_over_the_first_hollow_meV_per_cell": {"r²SCAN+rVV10": 25.1, "LDA": 33.68, "HSE06-D3(BJ)": 40.17}, "spacing_A": {"r²SCAN+rVV10": 3.014, "LDA": 2.728}, "potential's_step_mV": {"r²SCAN+rVV10": 709.8, "LDA": 652.4, "HSE06-D3(BJ)": 752.2}, "upward_force_left_on_the_upper_layer_eV_per_A_per_cell": {"HSE06-D3(BJ)": -0.118}}, "eclipsed": {"sites": "AbC CbA", "energy_over_the_first_hollow_meV_per_cell": {"r²SCAN+rVV10": 106.48, "optB86b-vdW": 118.26, "LDA": 126.4, "HSE06-D3(BJ)": 182.94}, "spacing_A": {"r²SCAN+rVV10": 3.73, "rev-vdW-DF2": 3.637, "optB86b-vdW": 3.634, "LDA": 3.62}, "potential's_step_mV": {"r²SCAN+rVV10": 719.9, "rev-vdW-DF2": 700.5, "optB86b-vdW": 704.9, "LDA": 666.7, "HSE06-D3(BJ)": 763.4}, "upward_force_left_on_the_upper_layer_eV_per_A_per_cell": {"HSE06-D3(BJ)": -0.091}}}, "sliding_between_the_hollows": {"change_in_the_step_from_the_first_to_the_second_mV": {"r²SCAN+rVV10": -194.5, "rev-vdW-DF2": -207.1, "optB86b-vdW": -203.0, "LDA": -272.7, "HSE06-D3(BJ)": -190.0}, "half_the_change_in_polarisation_pC_per_m": {"r²SCAN+rVV10": 0.861, "rev-vdW-DF2": 0.917, "optB86b-vdW": 0.899, "LDA": 1.207, "HSE06-D3(BJ)": 0.841}, "methods_agree_on_that_change's_sign": "yes", "methods_agree_on_the_lower_hollow": "yes", "barrier_from_the_lower_hollow_meV_per_cell": {"r²SCAN+rVV10": 25.1, "LDA": 33.68}, "barrier_from_the_lower_hollow_meV_per_A2": {"r²SCAN+rVV10": 2.281, "LDA": 3.077}, "barrier_from_the_higher_hollow_meV_per_cell": {"r²SCAN+rVV10": 23.55, "LDA": 30.39}, "largest_shear_stress_out_of_the_lower_hollow_MPa": {"r²SCAN+rVV10": 559.0, "optB86b-vdW": 609.0, "LDA": 756.0}}, "r²SCAN+rVV10_along_the_long_diagonal": {"shift_from_the_eclipsed_stacking_A": [0.0, 1.029, 2.058, 2.573, 3.087, 3.602, 4.116, 5.145], "energy_meV_per_cell": [106.48, 72.74, 0.0, 14.35, 25.1, 15.3, 1.55, 72.88], "spacing_A": [3.73, 3.389, 2.868, 2.944, 3.014, 2.951, 2.876, 3.39], "potential's_step_mV": [719.9, 729.6, 806.5, 772.5, 709.8, 646.3, 612.0, 701.4]}, "r²SCAN+rVV10_structure_in_the_first_hollow": {"cell_A": [[3.0872, -1.7824, 0.0], [3.0872, 1.7824, 0.0], [0.0, 0.0, 23.0]], "fractional_positions": {"S": "0.0000 0.0000 0.3273; 0.6667 0.6667 0.4339; 0.0000 0.0000 0.5586", "Pt": "0.3333 0.3333 0.3808; 0.6667 0.6667 0.6127", "Se": "0.3333 0.3333 0.6727"}}, "run_times": ["r²SCAN+rVV10 relaxation in VASP, 15 runs (3 to 6 atoms): 47 to 285 s each on 8 vCPUs (AMD EPYC, Intel Xeon).", "r²SCAN+rVV10 relaxation in VASP, 6 runs (6 atoms): 286 to 565 s each on 16 vCPUs (AMD EPYC, Intel Xeon).", "r²SCAN+rVV10 single point and bands in VASP, 2 runs (6 atoms): 109 to 120 s each on 16 vCPUs (AMD EPYC, Intel Xeon).", "r²SCAN+rVV10 single points in VASP, 2 runs (6 atoms): 367 to 574 s each on 8 vCPUs (AMD EPYC).", "rev-vdW-DF2 relaxation in VASP, 18 runs (3 to 6 atoms): 35 to 413 s each on 8 vCPUs (AMD EPYC, Intel Xeon).", "rev-vdW-DF2 single point and bands in VASP, 2 runs (6 atoms): 105 to 148 s each on 8 vCPUs (AMD EPYC).", "rev-vdW-DF2 single point and bands with spin–orbit coupling in VASP, 2 runs (6 atoms): 268 to 312 s each on 16 vCPUs (AMD EPYC).", "rev-vdW-DF2 single points in VASP, 2 runs (6 atoms): 227 to 289 s each on 8 vCPUs (AMD EPYC, Intel Xeon).", "optB86b-vdW relaxation in VASP, 18 runs (3 to 6 atoms): 25 to 481 s each on 8 vCPUs (AMD EPYC).", "optB86b-vdW single point and bands in VASP, 2 runs (6 atoms): 67 to 75 s each on 8 vCPUs (AMD EPYC, Intel Xeon).", "optB86b-vdW single points in VASP, 2 runs (6 atoms): 263 to 304 s each on 8 vCPUs (AMD EPYC, Intel Xeon).", "LDA relaxation in VASP, 18 runs (3 to 6 atoms): 20 to 372 s each on 8 vCPUs (AMD EPYC, Intel Xeon).", "LDA single point and bands in VASP, 2 runs (6 atoms): 64 to 123 s each on 8 vCPUs (AMD EPYC).", "LDA single points in VASP, 2 runs (6 atoms): 163 to 229 s each on 8 vCPUs (AMD EPYC).", "HSE06-D3(BJ) single point in VASP, 4 runs (6 atoms): 587 to 1,130 s each on 32 vCPUs (AMD EPYC, Intel Xeon).", "r²SCAN+rVV10 single points with spin in VASP, 2 runs (6 atoms): 306 to 491 s each on 8 vCPUs (AMD EPYC).", "r²SCAN+rVV10 single points of the layers, together and alone, in VASP, 2 runs (6 atoms): 122 to 243 s each on 8 vCPUs (AMD EPYC)."]}